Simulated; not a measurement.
{"step": "CCHCHCHCHC* → CHCHCHC* + CHC*", "face": "Mo₃Si(110)", "about": "Part of a network of reactions for the thermal atomic layer deposition of Mo3Si on itself. The slab was cut from the crystal at rev-vdW-DF2's lattice (a = 4.891 Å), and is 6.7 Å thick, with its lowest 44% of atoms held and Si outermost. In rev-vdW-DF2 it had the lowest surface energy of 15 endings of 5 low-index faces that aren't polar, each in its smallest cell, at chemical potentials midway between those of the film's equilibria with its two neighbouring solids. In rev-vdW-DF2's tests of this slab with Cl, CO and an adatom, a finer k-mesh than the energies' moved an energy of adsorption by up to 0.008 eV (0.5%), a wider cell (where the site was the same) by 0.005 eV (0.3%), and more held layers by 0.05 eV (3.1%), where the percentages are of those energies' mean size.", "method": "Plane-wave PAW DFT in our DFT code. rev-vdW-DF2 made the structures and vibrations, from starts that learned potentials proposed, and r²SCAN+rVV10, optB88-vdW and RPBE are single points on those structures. optB88-vdW is close kin to rev-vdW-DF2, so their agreement shows little, and RPBE has no dispersion, so it binds large fragments too weakly. A star marks what is adsorbed. Each fragment is alone in its cell on a clean face, where a film that grows is crowded and rough. Energies are electronic, with no zero-point energy unless they say so. The slab is Mo48Si24, with its lowest 32 atoms held, in a cell of 1.35 nm² by 25 Å, with a dipole correction. Its k-mesh is 2×2 shifted for structures and 3×3 shifted for energies, which are extrapolated from a Gaussian smearing of 0.2 eV. Each energy had a search for lower electronic states. rev-vdW-DF2's also tested for a magnet, and the other methods have spin only where it found one. Wavenumbers are with the slab held still, so by the reduced mass the stretch of a bond to one of its atoms is too low, by up to about half where that atom is much the lighter. Reactants and products are each at their lowest found, and apart, from runs that aren't among those timed here. Atoms count as bonded within 1.22 times the sum of their covalent radii plus 0.1 Å, and hollows of different stacking aren't told apart.", "search": "The learned potential PET-MAD began 18 scans and 40 guesses with the bonds half made, and refined the lowest, which it also tried at 24 other places. Another learned potential climbed from 32 copies of the lowest tops. DFT tried 1 of the lowest paths, and a lower one may exist. Moves between sites and conformers are taken to be faster than the step. One calculator jumped between all these structures, which is the likely cause of any warning on its trajectory's energy.", "known_errors": ["Against 15 barriers of small molecules on Ru, Rh, Ir and NiAl, derived from measurements (three are those of functionals that match molecular beams, one of them RPBE), the mean absolute error was 0.41 eV (46% of the mean size) in rev-vdW-DF2, 0.50 (55%) in r²SCAN+rVV10, 0.35 (39%) in optB88-vdW and 0.16 (18%) in RPBE. On average rev-vdW-DF2 put the 7 from the gas 0.56 eV (77%) too low, the 5 splittings on the surface 0.29 eV (31%) too low and the 3 recombinations 0.28 eV (22%) too high. In rev-vdW-DF2, 29 differences between them of over 0.2 eV (0.87 on average) were 58% off, and 86% had the right sign. So rev-vdW-DF2 missed our pass mark (0.2 eV and 25%, with differences under 50% off and 85% right in sign). RPBE met it. Trends between faces are barely tested. No measured case had a halogen, a precursor or a large ligand, or was on Mo or a silicide.", "A random 162 steps were searched again on PET-MAD alone, about three times as hard and from another seed. In rev-vdW-DF2 its top was over 0.1 eV lower (about 14% of a typical barrier) in 24, and that much higher in 11. Only 10 of the lower ones were converged saddles that lead to the products, and those were at most 0.5 eV lower.", "As a test of the program alone, VASP made r²SCAN+rVV10 single points on the same structures for 1099 steps of smaller fragments without spin. Its barriers differed from our DFT code's by a mean 0.004 eV (0.6% of their mean size), and by at most 0.03."], "outcome": "The top is a saddle that was converged on DFT's forces, with a negative curvature along its mode. DFT relaxations from its two sides gave the structures before and after it. Those could stop at 0.05 eV/Å, so either may be a shelf and no true minimum.", "top_above_the_reactants_eV": {"rev-vdW-DF2": 1.43, "r²SCAN+rVV10": 1.51, "optB88-vdW": 1.25, "RPBE": 1.18, "range": "0.33 eV, 25% of their mean size (0.26 eV without RPBE)"}, "reaction_energy_eV": {"rev-vdW-DF2": 0.25, "r²SCAN+rVV10": 0.23, "optB88-vdW": 0.16, "RPBE": 0.22, "range": "0.09 eV, 42% of their mean size (0.09 eV without RPBE)", "signs": "agree"}, "rates": {"about": "By transition-state theory, at kT/h over the highest in free energy of the top and the two sides, with no tunnelling, diffusion or count of equivalent paths. Where two fragments meet, a constant is per site, and is to be multiplied by both coverages. The adsorbate's atoms vibrate harmonically on a rigid slab, with imaginary modes and those under 50 cm⁻¹ raised to that, which understates the entropy of what is loosely bound.", "°C": [200, 300, 400], "forward": {"rev-vdW-DF2_zero_point_change_to_the_top_eV": -0.1, "rev-vdW-DF2_prefactor_over_the_top_at_300_°C_per_s": "5.4e+13", "log10_rate_constant_per_s": {"rev-vdW-DF2": [-0.6, 2.0, 3.9], "r²SCAN+rVV10": [-1.4, 1.4, 3.3], "optB88-vdW": [1.4, 3.7, 5.3], "RPBE": [2.1, 4.2, 5.8], "range": [3.5, 2.8, 2.5], "range_without_RPBE": [2.8, 2.3, 2.0]}}, "backward": {"rev-vdW-DF2_zero_point_change_to_the_top_eV": -0.04, "rev-vdW-DF2_prefactor_over_the_top_at_300_°C_per_s": "2.0e+13", "log10_rate_constant_per_s": {"rev-vdW-DF2": [1.0, 3.2, 4.8], "r²SCAN+rVV10": [0.0, 2.4, 4.1], "optB88-vdW": [2.0, 4.0, 5.5], "RPBE": [3.4, 5.2, 6.4], "range": [3.4, 2.8, 2.3], "range_without_RPBE": [2.0, 1.6, 1.4]}}}, "in_rev-vdW-DF2": {"apart": {"CCHCHCHCHC*": "C to 3 Mo and 1 Si; C to 1 Mo (×3); C to 1 Si; C to 2 Mo and 1 Si", "CHC*": "C to 2 Mo and 1 Si; C to 1 Mo and 1 Si", "CHCHCHC*": "C to 2 Mo and 1 Si; C to 1 Mo; C to 1 Mo and 1 Si"}, "along_the_path": {"before": {"eV_against_the_top_on_the_structures_mesh": -1.39, "parting_C2–C4_Å": 1.53, "bonded": "C to 2 Mo and 1 Si (×2); C to 1 Mo; C to 1 Si"}, "top": {"eV_against_the_top_on_the_structures_mesh": 0.0, "parting_C2–C4_Å": 2.51, "bonded": "C to 2 Mo and 1 Si (×2); C to 1 Mo; C to 1 Si"}, "after": {"eV_against_the_top_on_the_structures_mesh": -0.27, "parting_C2–C4_Å": 3.86, "bonded": "C to 2 Mo and 1 Si (×2); C to 1 Mo and 1 Si; C to 1 Si; C to 1 Mo"}}, "at_the_top": {"bonds_to_the_slab_Å": {"C1–Si(s)": [1.95], "C1–Mo(s)": [2.06, 2.35], "C2–Mo(s)": [2.18], "C4–Si(s)": [1.87], "C10–Si(s)": [1.89], "C10–Mo(s)": [2.13, 2.26]}, "own_bonds_Å": {"C1–C2": 1.34, "C4–C6": 1.37, "C6–C8": 1.43, "C8–C10": 1.4}, "bader_charge_e": -2.92, "bader_charges_e": {"C1": -0.95, "C2": -0.29, "C4": -0.69, "C6": -0.01, "C8": -0.04, "C10": -1.13}, "work_function_eV": {"clean": 4.7, "with_it": 4.32}, "d_band_centre_of_the_bonded_atoms_when_clean_eV": -0.28, "largest_move_of_a_slab_atom_Å": 0.27, "wavenumbers_cm-1": "216i 112 180 217 282 295 346 362 389 403 438 498 577 627 665 763 828 859 908 999 1108 1229 1285 1351 1386 1467 3012 3032 3056 3087", "structure_Å": "C1 0.00 0.00 0.96; C2 0.09 1.20 1.57; H3 -0.29 1.60 2.51; C4 2.58 1.18 1.93; H5 2.54 2.17 2.40; C6 2.98 0.09 2.66; H7 3.26 0.21 3.72; C8 3.09 -1.23 2.11; H9 3.65 -1.97 2.70; C10 2.42 -1.66 0.96; Mo(s) 0.88 -1.21 -0.45; Mo(s) 0.07 1.83 -0.52; Si(s) -1.64 -0.46 0.02; Si(s) 2.54 1.11 0.06; Mo(s) 3.98 -1.08 -0.58; Si(s) 2.49 -3.30 0.04"}}, "run_times": ["a search for a fragment's poses with the learned potential PET-MAD (82 atoms): 523 s on 16 vCPUs (AMD EPYC).", "a search for a step's saddles with the learned potential PET-MAD (82 atoms): 672 s on 16 vCPUs (AMD EPYC).", "rev-vdW-DF2 search for a saddle and its ends in our DFT code, with the learned potential PET-MAD choosing the steps (82 atoms): 610 s on 16 vCPUs (Intel Xeon).", "rev-vdW-DF2 relaxation of a slab in our DFT code (72 atoms): 31 s on 16 vCPUs (AMD EPYC).", "rev-vdW-DF2 single point on a slab in our DFT code, with a search for lower electronic states, 3 runs (72 to 82 atoms): 15 to 512 s each on 16 vCPUs (AMD EPYC, Intel Xeon).", "r²SCAN+rVV10 single point on a slab in our DFT code, with a search for lower electronic states, 2 runs (72 to 82 atoms): 108 to 233 s each on 16 vCPUs (AMD EPYC, Intel Xeon).", "optB88-vdW single point on a slab in our DFT code, with a search for lower electronic states, 2 runs (72 to 82 atoms): 43 to 113 s each on 16 vCPUs (AMD EPYC, Intel Xeon).", "RPBE single point on a slab in our DFT code, with a search for lower electronic states, 2 runs (72 to 82 atoms): 35 to 92 s each on 16 vCPUs (AMD EPYC, Intel Xeon).", "searches for saddles and their ends with a learned potential, and not DFT (82 atoms): 20 s on one shared H100.", "rev-vdW-DF2 force constants of an adsorbate by finite differences in our DFT code, 2 runs (82 atoms): 613 to 649 s each on 16 vCPUs (AMD EPYC, Intel Xeon)."]}